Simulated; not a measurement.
{"formula": "CaGaSbO5", "space_group": "C2/c", "property": "effective masses", "method": {"name": "r²SCAN without spin–orbit coupling or phonons, as the bare bands' conductivity masses, averaged over each edge's carriers at 300 K", "program": "The DFT code and BoltzTraP2 26.3.1", "known_error": "In our tests against HSE06 with spin–orbit coupling, r²SCAN's mean masses were 8% off for the electrons of 12 semiconductors and 13% off for the holes of nine, which were mostly too light."}, "notes": ["A carrier's mass is the harmonic mean over directions.", "The distance to the next band is the least at one k-point, among the states within 0.1 eV of the edge.", "The remaining notes are on the crystal's structure and ground state.", "The gap in r²SCAN is typically 20 to 30% too narrow, by our tests."], "values": {"electron_mass_mₑ": 0.37, "electron_masses_by_direction_mₑ": {"at 15° from the normal to the bc plane": 0.37, "across that direction": 0.36}, "electron_density_of_states_mass_mₑ": 0.36, "effective_density_of_conduction_states_at_300_K_per_cm3": 5.4e+18, "conduction_bottom_at": "Γ", "distance_to_the_next_conduction_band_eV": 2.75, "hole_mass_mₑ": 2.9, "hole_masses_by_direction_mₑ": {"at 11° from the normal to the ab plane": 1.6, "along b": 4.1, "at 11° from a": 6.4}, "hole_density_of_states_mass_mₑ": 3.8, "effective_density_of_valence_states_at_300_K_per_cm3": 1.8e+20, "valence_top_at": "Γ", "distance_to_the_next_valence_band_eV": 0.22}, "structure": {"cell": {"a": 6.73, "b": 9.093, "c": 7.323, "beta": 114.33}, "sites": [["Ca", "4e", 0, 0.333, 0.25], ["Ga", "4e", 0, 0.6858, 0.25], ["Sb", "4a", 0, 0, 0], ["O", "4e", 0, 0.0781, 0.25], ["O", "8f", 0.1069, 0.2011, 0.6037], ["O", "8f", 0.1917, 0.4472, 0.9219]], "relaxed_in": "r²SCAN", "starting_structure": "a calculated one from the Alexandria database"}, "ground_state": {"method": "r²SCAN", "program": "dft", "energy_above_hull_meV_per_atom": 0, "magnetic_order": "none"}, "run_times": {"this_property": ["r²SCAN single point with band energies, 5 runs (16 atoms, 48 k-points): from 10 s (bands at 88 k-points) to 15 s (bands at 320 k-points) on 16 vCPUs (AMD EPYC), summing to 62 s.", "BoltzTraP2, band interpolation and Boltzmann transport (16 atoms, 4 bands, 531 irreducible k-points): 7 s on 4 vCPUs (Intel Xeon).", "Together these used 17 vCPU-minutes."]}}